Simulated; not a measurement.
{"formula": "CuAl2", "space_group": "I4/mcm", "property": "relaxed structure and ground state", "method": {"name": "r²SCAN+D3", "program": "dft", "in_general": "The crystal is relaxed with density functional theory in a plane-wave PAW code, using r²SCAN+D3, with spin. That is r²SCAN, a meta-GGA functional, with the D3(BJ) correction for dispersion forces. DFT starts from a learned potential's guess (PET-MAD or PET-OMat) where that lies near the starting structure, and from the starting structure too where the guess goes far. A few collinear magnetic orders are tried wherever a moment survives, and the relaxation keeps the starting symmetry unless such an order lowers it. All this is at 0 K, for perfectly ordered crystals, without zero-point energy, spin–orbit coupling or a Hubbard U. D3 adds an attraction between pairs of atoms, whose strength goes by their elements and their numbers of neighbours. It is used with Becke–Johnson damping and without its three-body term. D4 has one, but its pair terms differ too, since they depend on charges and have other fitted numbers. In the binding between layers, chains or molecules, that difference outweighed the triples in about half of 38 crystals that we compared. For some elements the pairs' strength can change abruptly with the number of neighbours, which put steps of up to 75 meV per atom in the energies of their measured crystals as we scaled the cells. Such steps turned up with Cr, Mn, Fe, Co, Ni, Ge, Mo, Tc, Ru, Pd, In, Sn, W, Re, Tl and Pb, though seldom with some of them."}, "structure": {"cell": {"a": 5.959, "c": 4.772}, "sites": [["Cu", "4a", 0, 0, 0.25], ["Al", "8h", 0.1591, 0.6591, 0]], "relaxed_in": "r²SCAN+D3", "starting_structure": "a measured one from the Crystallography Open Database", "before_relaxation": {"space_group": "I4/mcm", "cell": {"a": 6.067, "c": 4.877}, "sites": [["Cu", "4a", 0, 0, 0.25], ["Al", "8h", 0.1581, 0.6581, 0]]}}, "values": {"volume_Å3_per_atom": 14.12, "density_g_per_cm3": 4.61, "formation_energy_eV_per_atom": -0.15, "band_gap_eV": 0.0, "magnetic_order": "none"}, "measured": ["Measured at an unlisted temperature: a = 6.067 Å and c = 4.877 Å (Meetsma et al., Journal of Solid State Chemistry, 1989; COD 9012196). The relaxed volume is 5.6% smaller. In the measured cell, the relaxed fractional coordinates put every atom within 0.01 Å of its measured place."], "notes_on_the_results": {"notes": ["Relaxed CuAl₂: space group I4/mcm, 6 atoms in the primitive cell, 14.12 Å³ per atom, 4.61 g/cm³", "Neighbours: Cu has 2 Cu at 2.39 Å and 8 Al at 2.54 Å. Al has 4 Cu at 2.54 Å and 7 Al (1 at 2.68, 2 at 2.84 and 4 at 3.05 Å).", "Formation energy: −0.150 eV per atom, from fcc Cu (space group Fm-3m) and fcc Al (space group Fm-3m).", "Magnetism: no moments. No lower state came from starting with parallel spins.", "Band gap (r²SCAN+D3): none, so it is a metal. The density of states at the Fermi level, averaged over about 0.1 eV, is 0.32 per eV per atom."]}, "run_times": {"this_calculation": ["r²SCAN+D3 single point, 5 runs (6 atoms): from 3 s (360 k-points, light settings) to 8 s (360 k-points, spin-polarised, light settings) on 4 vCPUs, summing to 28 s.", "r²SCAN+D3 relaxation (6 atoms, 8×8×8 k-mesh, 7 steps): 9 s on 4 vCPUs (Intel Xeon).", "r²SCAN+D3 relaxation (6 atoms, 11×11×11 k-mesh, 5 steps): 5 s on 16 vCPUs (AMD EPYC).", "r²SCAN+D3 single point with band energies (6 atoms, 8×8×8 k-mesh, bands at 248 k-points): 11 s on 4 vCPUs (Intel Xeon).", "s-dftd3, D3 dispersion energies at several volumes (6 atoms): 1 s on 4 vCPUs (AMD EPYC).", "Together these used 4.6 vCPU-minutes."]}}